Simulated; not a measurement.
{"material": "amorphous Ta₀.₇Ca₀.₃O₂.₀₅ on monolayer WS₂", "family": "amorphous insulators on monolayer channels", "design": {"channel": "WS2", "host": "Ta", "guest": "Ca", "share": 0.3, "nitrogen": 0}, "what": "one cell of amorphous Ta₀.₇Ca₀.₃O₂.₀₅", "formula": "Ca10Ta24O70", "method": "Quenched from the melt with the learned potential PET-MAD, which also gave the vibrations, and relaxed with its cell in r²SCAN (our DFT code). The gap with vibrations is from one snapshot, so its difference from the gap at rest is noisy. A gap is at Γ. It passes over one filled level for every 20 anions, and up to as many empty ones that are spread over fewer than ten atoms. The optical permittivity is from r²SCAN in VASP.", "check_against_measurements": {"summary": "This method failed its check, against 20 barriers for holes by photoemission on MoS₂ and WS₂ of one or more layers. A change of insulator was 1.31 eV off (root mean square), where 0.5 was allowed and predicting no change gives 1.28. The values were 1.0 eV off, and the worst, one each of TiO₂ and ZnO, 2.5 eV. Three changes of channel on silica were 0.95 eV off, against 0.57. Six conduction edges by internal photoemission were from 0.4 eV too low to 1.4 eV too high. These figures are from before hydrogen was tethered to the anions in the melt. The channel's gap, which the barrier for electrons subtracts, is unchecked, as are the density, the permittivity and the bonds.", "properties": {}}, "caveats": ["By our own rule, a cell is partly crystallised if its cations' strongest Bragg peak is over half a perfect crystal's. Glassy ones have 0.15 to 0.4 of it, and some lie between.", "The hybrid's gaps of these glasses can miss those of real films by about 2 eV either way. Silica's is 9.9 eV against a measured 8.9 (Afanas'ev and Stesmans, 2000)."], "quench_ps": 13.8, "partly_crystallised": false, "density_g_cm3": 6.1, "optical_permittivity_zz": 3.626, "gap_ev": {"r2scan": 4.099, "hse06": 5.163, "dielectric_dependent_pbe0": 6.174, "dielectric_dependent_pbe0_with_vibrations": 6.075}, "cations": {"Ca": {"anions_around": 6.3, "median_bond_angstrom": 2.409}, "Ta": {"anions_around": 5.5, "median_bond_angstrom": 1.951}}, "largest_force_left_ev_angstrom": 0.053, "structure_from_learned_potential": {"lattice_angstrom": [[11.831, 0.0, 0.0], [0.0, 11.831, 0.0], [0.0, 0.0, 11.831]], "sites_fractional": [["O", 0.4495, 0.6011, 0.169], ["O", 0.4788, 0.4347, 0.9789], ["O", 0.9949, 0.737, 0.225], ["O", 0.3669, 0.9685, 0.5623], ["O", 0.7806, 0.9229, 0.8896], ["O", 0.5018, 0.378, 0.1948], ["O", 0.9187, 0.2593, 0.5091], ["O", 0.0862, 0.3122, 0.7692], ["Ta", 0.2719, 0.7439, 0.9449], ["O", 0.1948, 0.3546, 0.9814], ["Ta", 0.7248, 0.5843, 0.4496], ["O", 0.712, 0.9449, 0.2624], ["O", 0.3716, 0.3517, 0.377], ["Ta", 0.9783, 0.5702, 0.2811], ["Ta", 0.3935, 0.4768, 0.2723], ["O", 0.6998, 0.2223, 0.4352], ["Ca", 0.652, 0.2232, 0.6224], ["O", 0.0994, 0.7251, 0.8971], ["O", 0.6058, 0.7478, 0.0387], ["O", 0.6563, 0.0787, 0.7523], ["Ca", 0.7224, 0.7366, 0.8673], ["Ta", 0.1183, 0.729, 0.7328], ["Ta", 0.5268, 0.6039, 0.0287], ["O", 0.7036, 0.8081, 0.69], ["O", 0.7168, 0.408, 0.2893], ["O", 0.0991, 0.5756, 0.3924], ["Ta", 0.1604, 0.5227, 0.5341], ["O", 0.7967, 0.662, 0.5595], ["O", 0.2563, 0.6682, 0.5508], ["O", 0.2707, 0.7141, 0.7805], ["Ca", 0.3521, 0.2997, 0.0813], ["O", 0.8464, 0.8607, 0.4669], ["O", 0.9539, 0.764, 0.7215], ["O", 0.5996, 0.3442, 0.784], ["Ta", 0.826, 0.1899, 0.0922], ["O", 0.193, 0.698, 0.0795], ["Ca", 0.7778, 0.8771, 0.0917], ["O", 0.8563, 0.2131, 0.7285], ["O", 0.6232, 0.9839, 0.0517], ["Ca", 0.7864, 0.353, 0.8583], ["O", 0.9728, 0.049, 0.8662], ["O", 0.4613, 0.2021, 0.6018], ["O", 0.3706, 0.5979, 0.3743], ["Ta", 0.8065, 0.0495, 0.804], ["Ta", 0.0264, 0.0469, 0.008], ["Ca", 0.0845, 0.3584, 0.142], ["Ca", 0.6192, 0.1146, 0.2958], ["O", 0.423, 0.0327, 0.9935], ["O", 0.9548, 0.4119, 0.3005], ["O", 0.1767, 0.0984, 0.9791], ["Ta", 0.3113, 0.208, 0.3517], ["O", 0.614, 0.9613, 0.4828], ["Ta", 0.8424, 0.824, 0.6261], ["Ta", 0.308, 0.0536, 0.8858], ["O", 0.3776, 0.815, 0.065], ["O", 0.2598, 0.9012, 0.896], ["O", 0.8351, 0.2116, 0.2529], ["O", 0.8771, 0.7254, 0.0084], ["O", 0.7838, 0.4394, 0.4859], ["O", 0.6576, 0.5296, 0.09], ["O", 0.6484, 0.217, 0.1211], ["O", 0.6026, 0.5752, 0.8715], ["Ta", 0.6624, 0.3831, 0.1503], ["Ca", 0.3068, 0.7337, 0.231], ["O", 0.7708, 0.1662, 0.9328], ["O", 0.6484, 0.7236, 0.3787], ["O", 0.5657, 0.5451, 0.4822], ["O", 0.3083, 0.4698, 0.5506], ["O", 0.9862, 0.2103, 0.0574], ["Ca", 0.5437, 0.9161, 0.6676], ["Ta", 0.4978, 0.4592, 0.8186], ["O", 0.8604, 0.9778, 0.6672], ["O", 0.2668, 0.4554, 0.1929], ["O", 0.4422, 0.7582, 0.5547], ["O", 0.2628, 0.8407, 0.3816], ["O", 0.3364, 0.4113, 0.788], ["O", 0.8004, 0.3554, 0.0559], ["Ta", 0.8247, 0.3084, 0.3919], ["O", 0.43, 0.1269, 0.3008], ["O", 0.4713, 0.5565, 0.6886], ["Ta", 0.9639, 0.3169, 0.6611], ["O", 0.0931, 0.5873, 0.6675], ["Ta", 0.4238, 0.5951, 0.5427], ["O", 0.0821, 0.3911, 0.5573], ["O", 0.1577, 0.8487, 0.6282], ["O", 0.3613, 0.2183, 0.9096], ["O", 0.3901, 0.6328, 0.9401], ["O", 0.8781, 0.0355, 0.0939], ["Ta", 0.7029, 0.8701, 0.3968], ["Ta", 0.0208, 0.7263, 0.0691], ["Ta", 0.2326, 0.3068, 0.8402], ["Ta", 0.5122, 0.8874, 0.0014], ["O", 0.0168, 0.5521, 0.1257], ["Ca", 0.5766, 0.1437, 0.9292], ["O", 0.8859, 0.4341, 0.7153], ["O", 0.531, 0.857, 0.8535], ["O", 0.4089, 0.0335, 0.7599], ["O", 0.2374, 0.1545, 0.7489], ["O", 0.8321, 0.6075, 0.3266], ["Ta", 0.2898, 0.828, 0.5294], ["O", 0.2205, 0.2293, 0.2274], ["Ta", 0.3403, 0.1152, 0.6242], ["O", 0.2498, 0.1543, 0.4923], ["O", 0.0468, 0.8929, 0.0529]]}, "structure_after_r2scan": {"lattice_angstrom": [[11.166, 0.053, -0.188], [0.053, 12.154, 0.118], [-0.188, 0.118, 11.766]], "sites_fractional": [["O", 0.4527, 0.5884, 0.1625], ["O", 0.5284, 0.4358, 0.9868], ["O", 0.9905, 0.7309, 0.2165], ["O", 0.3198, 0.9644, 0.5727], ["O", 0.8006, 0.9249, 0.8782], ["O", 0.4568, 0.3579, 0.1756], ["O", 0.9117, 0.2712, 0.5009], ["O", 0.0908, 0.3219, 0.7773], ["Ta", 0.2859, 0.733, 0.939], ["O", 0.2048, 0.3331, 0.0008], ["Ta", 0.7423, 0.6112, 0.4518], ["O", 0.7028, 0.9516, 0.2657], ["O", 0.3593, 0.3589, 0.3838], ["Ta", 0.9695, 0.5693, 0.2701], ["Ta", 0.3783, 0.4716, 0.2615], ["O", 0.6794, 0.2418, 0.4426], ["Ca", 0.64, 0.2333, 0.6253], ["O", 0.11, 0.6898, 0.8969], ["O", 0.6347, 0.7542, 0.053], ["O", 0.6619, 0.0781, 0.7417], ["Ca", 0.7516, 0.7461, 0.8372], ["Ta", 0.1082, 0.7066, 0.7297], ["Ta", 0.5591, 0.6122, 0.0363], ["O", 0.7276, 0.8357, 0.6425], ["O", 0.6725, 0.3882, 0.2729], ["O", 0.0845, 0.5678, 0.3953], ["Ta", 0.1599, 0.5152, 0.5358], ["O", 0.8511, 0.6795, 0.5434], ["O", 0.2407, 0.6664, 0.5503], ["O", 0.2713, 0.7351, 0.7681], ["Ca", 0.3379, 0.2099, 0.1105], ["O", 0.8706, 0.8913, 0.4551], ["O", 0.9434, 0.7549, 0.7452], ["O", 0.605, 0.3675, 0.7739], ["Ta", 0.8145, 0.1828, 0.0968], ["O", 0.2078, 0.7035, 0.0809], ["Ca", 0.8035, 0.868, 0.1103], ["O", 0.8651, 0.2122, 0.726], ["O", 0.6501, 0.9811, 0.0382], ["Ca", 0.7987, 0.3472, 0.8578], ["O", 0.9938, 0.0597, 0.8784], ["O", 0.4421, 0.1883, 0.6044], ["O", 0.3852, 0.5912, 0.3732], ["Ta", 0.8222, 0.0527, 0.8007], ["Ta", 0.0309, 0.0416, 0.027], ["Ca", 0.0695, 0.3622, 0.1383], ["Ca", 0.6098, 0.1245, 0.3107], ["O", 0.4297, 0.0144, 0.9979], ["O", 0.9347, 0.4164, 0.283], ["O", 0.1964, 0.0847, 0.0236], ["Ta", 0.2903, 0.221, 0.3716], ["O", 0.6062, 0.9893, 0.476], ["Ta", 0.8874, 0.8456, 0.6131], ["Ta", 0.2999, 0.0391, 0.8935], ["O", 0.4038, 0.7978, 0.0522], ["O", 0.25, 0.8937, 0.9032], ["O", 0.8175, 0.2093, 0.2578], ["O", 0.8775, 0.7225, 0.992], ["O", 0.7863, 0.4598, 0.4615], ["O", 0.6807, 0.5328, 0.1074], ["O", 0.6272, 0.2092, 0.1073], ["O", 0.6235, 0.5929, 0.8794], ["Ta", 0.6287, 0.3751, 0.123], ["Ca", 0.3311, 0.7346, 0.2316], ["O", 0.775, 0.1601, 0.9286], ["O", 0.6511, 0.7471, 0.393], ["O", 0.5867, 0.5737, 0.5102], ["O", 0.3211, 0.4776, 0.5571], ["O", 0.9818, 0.2057, 0.0631], ["Ca", 0.5445, 0.9256, 0.6582], ["Ta", 0.5063, 0.4803, 0.823], ["O", 0.9037, 0.987, 0.6717], ["O", 0.2279, 0.4766, 0.2109], ["O", 0.4278, 0.7695, 0.5484], ["O", 0.2473, 0.835, 0.3731], ["O", 0.3458, 0.4124, 0.8092], ["O", 0.7871, 0.3441, 0.0531], ["Ta", 0.8058, 0.3222, 0.3822], ["O", 0.4046, 0.1393, 0.3022], ["O", 0.4692, 0.5763, 0.6975], ["Ta", 0.967, 0.3168, 0.6536], ["O", 0.0897, 0.5651, 0.6744], ["Ta", 0.4266, 0.6082, 0.5412], ["O", 0.0999, 0.3769, 0.5552], ["O", 0.1, 0.8231, 0.605], ["O", 0.3708, 0.2017, 0.9164], ["O", 0.4007, 0.616, 0.9311], ["O", 0.8819, 0.0352, 0.1132], ["Ta", 0.7057, 0.8909, 0.4075], ["Ta", 0.0258, 0.7153, 0.0616], ["Ta", 0.242, 0.3032, 0.8568], ["Ta", 0.5392, 0.8817, 0.991], ["O", 0.0112, 0.5542, 0.113], ["Ca", 0.573, 0.135, 0.9193], ["O", 0.8776, 0.4284, 0.6986], ["O", 0.5555, 0.8491, 0.8427], ["O", 0.4027, 0.0245, 0.7661], ["O", 0.2201, 0.1474, 0.7674], ["O", 0.8158, 0.6166, 0.3054], ["Ta", 0.2605, 0.824, 0.5236], ["O", 0.1886, 0.2383, 0.2493], ["Ta", 0.3129, 0.1084, 0.635], ["O", 0.2173, 0.1593, 0.5046], ["O", 0.0383, 0.885, 0.0509]]}, "run_times": ["r²SCAN and HSE06 on the channel in our DFT code, 2 runs (3 to 12 atoms): 22 to 28 s each on 16 vCPUs (AMD EPYC, Intel Xeon).", "melt, quench and vibrations of the glass with PET-MAD, 6 runs (104 atoms): 1,608 to 1,800 s each on 4 vCPUs (AMD EPYC).", "r²SCAN relaxation of the glass in our DFT code, 6 runs (104 atoms): 127 to 1,175 s each on 16 vCPUs (AMD EPYC, Intel Xeon).", "levels of the glass in our DFT code, once with HSE06 and twice with dielectric-dependent PBE0, 6 runs (104 atoms): 307 to 960 s each on 16 vCPUs (AMD EPYC, Intel Xeon).", "melt and quench of the film with PET-MAD, 16 runs (125 atoms): 1,939 to 2,838 s each on 4 vCPUs (AMD EPYC).", "relaxation of the sheet on the film with PET-MAD and D3, 16 runs (161 atoms): 454 to 661 s each on 4 vCPUs (AMD EPYC).", "r²SCAN+rVV10 relaxation of the stack in our DFT code, 16 runs (161 atoms): 71 to 257 s each on 16 vCPUs (AMD EPYC, Intel Xeon)."]}